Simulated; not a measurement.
{"formula": "RbGa3(SeO3)2F6", "space_group": "P6_3mc", "property": "large polarons", "method": {"name": "r²SCAN, by Fröhlich's model and Feynman's solution of it, from the band masses, the Born charges and the vibrations at Γ", "program": "dft", "known_error": "In our tests on six simple semiconductors and halides, the electrons' coupling lay within 20% of the value that follows from measurements in five (listed by Devreese, arXiv:cond-mat/0004497) and was half of it in CuCl (whose measured phonon we took from memory), and holes, edges of d or f bands and compounds of Pb, Bi or Po weren't tested."}, "notes": ["Spin–orbit coupling is left out. Where an edge is made of the levels of Se, other than s levels, it can change that carrier's mass severalfold, and the other values change with the mass.", "Masses are in electron masses, at the polar phonons' energy from each band edge, and α is the Fröhlich coupling. The model leaves out short-range forces, which can trap a carrier whatever its α.", "The remaining notes are on the crystal's structure and ground state.", "The gap in r²SCAN is typically 20 to 30% too narrow, by our tests."], "values": {"electron_frohlich_coupling": null, "electron_polaron_binding_meV": null, "electron_polaron_mass_m_e": null, "hole_frohlich_coupling": null, "hole_polaron_binding_meV": null, "hole_polaron_mass_m_e": null, "mean_longitudinal_polar_phonon_meV": 34}, "structure": {"cell": {"a": 7.181, "c": 11.737}, "sites": [["Rb", "2b", "1/3", "2/3", 0.0051], ["Ga", "6c", 0.1662, 0.8338, 0.305], ["Se", "2a", 0, 0, 0.0891], ["Se", "2b", "1/3", "2/3", 0.5224], ["O", "6c", 0.1244, 0.8756, 0.1507], ["O", "6c", 0.2092, 0.7908, 0.4615], ["F", "6c", 0.1283, 0.8717, 0.8457], ["F", "6c", 0.46, 0.54, 0.2679]], "relaxed_in": "r²SCAN", "starting_structure": "a measured one from the Crystallography Open Database"}, "ground_state": {"method": "r²SCAN", "program": "dft", "energy_above_hull_meV_per_atom": 0, "magnetic_order": "none"}, "notes_on_the_results": {"notes": ["ε∞ is 2.57 and ε₀ is 8.26, and 1/ε∞ − 1/ε₀, as a mean over directions, is 0.267. The longitudinal polar modes that screen most lie between 7 and 102 meV. One mean stands for them only roughly.", "Electrons, at M: the conductivity mass is 3.9, and α uses ⟨√m⟩² = 5.0. Summed over the polar modes, α is 13.56, and with a mean phonon of 34 meV the length √(ħ/2mω) is 4.7 Å. The polaron is bound by 752 meV, and its mass is 2600. By direction and band, the masses run from about 2.6 to 20 or more, so one mass stands for them only roughly. The polaron's binding and mass are unsure, since so strongly coupled a carrier may well trap itself and hop, which a large polaron's model doesn't describe. None of these numbers for the electrons counts as a value, since in r²SCAN another valley at Γ, or a flat stretch of the band, lies within 0.05 eV of their edge, and the model leaves that out.", "Holes, at Γ: their bands are flat in some direction, so they have no mass, and the model doesn't apply."]}, "run_times": {"this_property": ["r²SCAN DFPT Γ-point phonons, permittivity and Born charges with their ground state (36 atoms, 32 k-points, further k-points of its own for the field's response): 2.2 min on 16 vCPUs (Intel Xeon).", "r²SCAN single point with band energies, 2 runs (36 atoms, 32 k-points): 24 s (bands at 42 k-points) and 61 s (bands at 49 k-points) on 16 vCPUs.", "r²SCAN single point with band energies, 5 runs (36 atoms, 32 k-points): from 42 s (bands at 3 k-points) to 67 s (bands at 6 k-points) on 4 vCPUs (Intel Xeon), summing to 4.5 min.", "Together these used 75 vCPU-minutes."]}}